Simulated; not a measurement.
{"formula": "Na2BaMnF6", "space_group": "R3", "property": "relaxed structure and formation energy", "method": {"name": "r²SCAN+U (U = 1.7 eV on Mn)", "program": "dft", "known_error": "On oxides and halides with a U in our tests, it missed measured formation enthalpies by 0.03 eV per atom and volumes by 1% on average. Its competing phases and elements may have used any of our builds. Put on one zero, their energies agreed within 0.13 meV per atom in nine of ten, but about one magnetic run in fifty ended in another state."}, "notes": ["A learned potential took the relaxation's first steps, and DFT finished it. No distortion of lower symmetry was looked for, except any that an order of spins or orbitals brings, so the crystal may be unstable against one.", "The hull is built from a list of measured and predicted phases of these elements, in the same method. Most of those were relaxed by a learned potential and then loosely by DFT, which in a few left the potential's cell as it was.", "The energies of the metals with a U, and of O₂, F₂ and Cl₂, each have a shift that is fitted to measured formation enthalpies.", "In our tests on fluorides of Cr and Co, the method favoured the metal's higher valence by about 0.2 eV per metal atom, which bears on the energy above the hull.", "A label such as Na1 counts that element's sites, in the structure's order.", "The formation energy is relative to bcc Na, bcc Ba, Mn's fitted energy and F₂'s fitted energy.", "Our list of phases has no other structure of this formula, so none was compared.", "In our tests on five chlorides and bromides, the gap in r²SCAN with a U was up to 1.5 eV too narrow. We have tested no fluoride, whose gap may be several eV too narrow.", "r²SCAN+U can choose the wrong magnetic order, or give one to a crystal that really has none."], "caution": "Some of these results are doubtful; see the notes after them.", "values": {"formation_energy_eV_per_atom": -3.279, "energy_above_hull_meV_per_atom": 61, "band_gap_eV": 4.06, "gap_is_direct": false, "least_direct_gap_eV": 4.11, "density_g_per_cm3": 3.9, "volume_Å3_per_atom": 14.99, "magnetic_order": "ferromagnetic", "kind_of_order_is_decided_in_this_method": false, "net_moment_μB_per_formula_unit": 5.0, "dimensions_of_bonding": 3, "is_polar": true, "nearest_neighbours_Å": {"Mn–F": 2.13, "Na–F": 2.19, "Ba–F": 2.53}, "neighbours": {"Na1": "6 F (3 at 2.19 and 3 at 2.32 Å) [NaF₆ octahedron, angles 76 to 99°]", "Na2": "6 F (3 at 2.26 and 3 at 2.32 Å) [NaF₆ octahedron, angles 72 to 102°]", "Ba": "6 F (3 at 2.53 and 3 at 2.72 Å) [BaF₆ octahedron, angles 73 to 112°; 3 more F at 3.48 Å]", "Mn": "6 F (3 at 2.13 and 3 at 2.17 Å) [MnF₆ octahedron, angles 78 to 102°]", "F1": "1 Mn at 2.13 Å, 2 Na at 2.26 and 2.32 Å and 1 Ba at 2.72 Å", "F2": "1 Mn at 2.17 Å, 2 Na at 2.19 and 2.32 Å and 1 Ba at 2.53 Å"}, "shortest_distances_of_other_pairs_Å": {"Na–Mn": 3.19, "Na–Ba": 3.35}, "lowest_mixture_of_other_formulas": [{"formula": "Na2MnF4", "space_group": "Pbam", "share_of_atoms": 0.7, "formation_energy_eV_per_atom": -2.972, "structure_is_by_analogy": true}, {"formula": "BaF2", "space_group": "Fm-3m", "share_of_atoms": 0.3, "formation_energy_eV_per_atom": -4.197, "structure_is_from": "the Materials Project"}], "energy_above_that_mixture_meV_per_atom": 61}, "structure": {"cell": {"a": 5.818, "c": 15.333}, "sites": [["Na", "3a", 0, 0, 0], ["Na", "3a", 0, 0, 0.4871], ["Ba", "3a", 0, 0, 0.2186], ["Mn", "3a", 0, 0, 0.6954], ["F", "9b", 0.0191, 0.6811, 0.7562], ["F", "9b", 0.0361, 0.4334, 0.2652]], "relaxed_in": "r²SCAN+U (U = 1.7 eV on Mn)", "before_relaxation": {"source": "a calculated one from the Alexandria database", "space_group": "R3", "cell": {"a": 5.935, "c": 15.75}, "sites": [["Na", "3a", 0, 0, 0], ["Na", "3a", 0, 0, 0.4889], ["Ba", "3a", 0, 0, 0.2158], ["Mn", "3a", 0, 0, 0.6969], ["F", "9b", 0.021, 0.687, 0.7595], ["F", "9b", 0.0398, 0.4237, 0.2695]]}}, "notes_on_the_results": {"notes": ["The lowest orders that were compared lie within 1 meV per magnetic atom of each other, so in this method the crystal would order only below about 10 K, if at all, unless other pairs of spins couple more strongly.", "Through its 6 F, Na1 shares a face with 1 Ba, edges with 3 Mn, and corners with 6 Na (Na–F–Na 127 to 148°) and 3 Ba. Through its 6 F, Na2 shares a face with 1 Mn, edges with 3 Ba, and corners with 6 Na (Na–F–Na 127 to 148°) and 3 Mn. Through its 6 F, Ba shares a face with 1 Na, edges with 3 Na, and corners with 3 Na and 6 Mn. Through its 6 F, Mn shares a face with 1 Na, edges with 3 Na, and corners with 3 Na and 6 Ba.", "The magnetic order is undecided, since the lowest states are too close to rank with confidence.", "The gap depends on the order: in r²SCAN+U and on the same k-points, another state, with opposed spins and no net moment, has a gap that is 0.20 eV wider.", "Occupations of the d shells' natural orbitals, out of 1 for each spin, with U = 1.7 eV on Mn: Mn, majority 1.00 × 5 and minority 0.07 × 2, 0.03 × 2, 0.02.", "The band gap is indirect, from a point near k = (0, 0, 1.07) to Γ. Both edges of the gap belong to the majority spin. The least direct gap within one spin lies at Γ. Here k is in the reciprocal axes of the conventional cell."]}, "run_times": {"relaxation_and_ground_state": ["The learned potential PET-OMat, first guess at the structure, which DFT may not use (10 atoms): 6 s on 4 vCPUs (Intel Xeon).", "r²SCAN+U single point, 4 runs (spin-polarised): from 9 s (10 atoms, 50 k-points, light settings) to 13 s (10 atoms, 4×4×4 k-mesh) on 4 vCPUs (Intel Xeon), summing to 43 s.", "r²SCAN+U single point, 5 runs (spin-polarised): from 8 s (20 atoms, 32 k-points, light settings) to 85 s (20 atoms, 200 k-points) on 16 vCPUs (Intel Xeon), summing to 2.1 min.", "r²SCAN+U relaxation (10 atoms, 4×4×4 k-mesh, spin-polarised, 6 steps): 12 s on 16 vCPUs (Intel Xeon).", "r²SCAN+U single point with band energies, 2 runs (10 atoms, 400 k-points, spin-polarised): 14 s (bands at 10 k-points) and 27 s (bands at 82 k-points) on 16 vCPUs (Intel Xeon).", "Together these used 52 vCPU-minutes."]}}